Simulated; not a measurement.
{"step": "H2O* → OH* + H*", "face": "HfN(100)", "about": "Part of a network of reactions for the thermal atomic layer deposition of HfN on itself. The slab was cut from the crystal at rev-vdW-DF2's lattice (a = 4.529 Å), and is 6.9 Å thick, with its lowest 50% of atoms held and Hf and N outermost. In rev-vdW-DF2 it had the lowest surface energy of 6 endings with the film's own formula, of 6 low-index faces that aren't polar, each in its smallest cell. In rev-vdW-DF2's tests of this slab with Cl, CO and an adatom, a finer k-mesh than the energies' moved an energy of adsorption by up to 0.02 eV (1.1%), a wider cell (where the site was the same) by 0.01 eV (0.6%), and more held layers by 0.07 eV (3.0%), where the percentages are of those energies' mean size. Its low work function can bring the program's warning of density in the vacuum, but 7.5 Å more vacuum moved the energies of NH₃, NH₂ and Br by at most 0.001 eV (0.1% of their binding). Vibrations are taken on a rigid slab, so by the reduced mass the stretch of a bond to one of its N, other than H's, can be a quarter or more too low.", "method": "Plane-wave PAW DFT in our DFT code. rev-vdW-DF2 made the structures and vibrations, from starts that learned potentials proposed, and r²SCAN+rVV10, optB88-vdW and RPBE are single points on those structures. optB88-vdW is close kin to rev-vdW-DF2, so their agreement shows little, and RPBE has no dispersion, so it binds large fragments too weakly. A star marks what is adsorbed. Each fragment is alone in its cell on a clean face, where a film that grows is crowded and rough. Energies are electronic, with no zero-point energy unless they say so. The slab is Hf40N40, with its lowest 40 atoms held, in a cell of 1.03 nm² by 22.5 Å, with a dipole correction. Its k-mesh is 2×2 shifted for structures and 3×3 for energies, which are extrapolated from a Gaussian smearing of 0.2 eV. Each energy had a search for lower electronic states. rev-vdW-DF2's also tested for a magnet, and the other methods have spin only where it found one. Wavenumbers are with the slab held still, so by the reduced mass the stretch of a bond to one of its atoms is too low, by up to about half where that atom is much the lighter. Reactants and products are each at their lowest found, and apart, from runs that aren't among those timed here. Free molecules and solids were relaxed in rev-vdW-DF2 too, in cells and meshes of their own, and each method has one cutoff for them and the slab. Atoms count as bonded within 1.22 times the sum of their covalent radii plus 0.1 Å, and hollows of different stacking aren't told apart.", "search": "The learned potential PET-MAD began 18 scans and 40 guesses with the bonds half made, and refined the lowest, which it also tried at 24 other places. Another learned potential climbed from 32 copies of the lowest tops. DFT tried 1 of the lowest paths, and a lower one may exist. Moves between sites and conformers are taken to be faster than the step. One calculator jumped between all these structures, which is the likely cause of any warning on its trajectory's energy.", "known_errors": ["Against 15 barriers of small molecules on Ru, Rh, Ir and NiAl, derived from measurements (three are those of functionals that match molecular beams, one of them RPBE), the mean absolute error was 0.41 eV (46% of the mean size) in rev-vdW-DF2, 0.50 (55%) in r²SCAN+rVV10, 0.35 (39%) in optB88-vdW and 0.16 (18%) in RPBE. On average rev-vdW-DF2 put the 7 from the gas 0.56 eV (77%) too low, the 5 splittings on the surface 0.29 eV (31%) too low and the 3 recombinations 0.28 eV (22%) too high. In rev-vdW-DF2, 29 differences between them of over 0.2 eV (0.87 on average) were 58% off, and 86% had the right sign. So rev-vdW-DF2 missed our pass mark (0.2 eV and 25%, with differences under 50% off and 85% right in sign). RPBE met it. Trends between faces are barely tested. No measured case had a halogen, a precursor or a large ligand, or was on Mo or a silicide.", "A random 162 steps were searched again on PET-MAD alone, about three times as hard and from another seed. In rev-vdW-DF2 its top was over 0.1 eV lower (about 14% of a typical barrier) in 24, and that much higher in 11. Only 10 of the lower ones were converged saddles that lead to the products, and those were at most 0.5 eV lower.", "As a test of the program alone, VASP made r²SCAN+rVV10 single points on the same structures for 1099 steps of smaller fragments without spin. Its barriers differed from our DFT code's by a mean 0.004 eV (0.6% of their mean size), and by at most 0.03."], "outcome": "The top is a saddle that was converged on DFT's forces, with a negative curvature along its mode. DFT relaxations from its two sides gave the structures before and after it. Those could stop at 0.05 eV/Å, so either may be a shelf and no true minimum.", "top_above_the_reactants_eV": {"rev-vdW-DF2": 0.36, "r²SCAN+rVV10": 0.33, "optB88-vdW": 0.39, "RPBE": 0.4, "range": "0.07 eV, 19% of their mean size (0.06 eV without RPBE)"}, "top_above_the_free_molecule_eV": {"rev-vdW-DF2": -0.42, "r²SCAN+rVV10": -0.57, "optB88-vdW": -0.43, "RPBE": 0.04, "range": "0.61 eV, 167% of their mean size (0.15 eV without RPBE)", "signs": "differ, but only by RPBE's"}, "reaction_energy_eV": {"rev-vdW-DF2": -1.31, "r²SCAN+rVV10": -1.65, "optB88-vdW": -1.51, "RPBE": -1.49, "range": "0.34 eV, 23% of their mean size (0.34 eV without RPBE)", "signs": "agree"}, "rates": {"about": "By transition-state theory, at kT/h over the highest in free energy of the top and the two sides, with no tunnelling, diffusion or count of equivalent paths. Where two fragments meet, a constant is per site, and is to be multiplied by both coverages. The adsorbate's atoms vibrate harmonically on a rigid slab, with imaginary modes and those under 50 cm⁻¹ raised to that, which understates the entropy of what is loosely bound.", "°C": [200, 300, 400], "forward": {"rev-vdW-DF2_zero_point_change_to_the_top_eV": -0.11, "rev-vdW-DF2_prefactor_over_the_top_at_300_°C_per_s": "6.6e+11", "log10_rate_constant_per_s": {"rev-vdW-DF2": [9.2, 9.6, 9.9], "r²SCAN+rVV10": [9.5, 9.9, 10.2], "optB88-vdW": [8.9, 9.4, 9.8], "RPBE": [8.7, 9.3, 9.6], "range": [0.8, 0.6, 0.6], "range_without_RPBE": [0.6, 0.5, 0.4]}}, "backward": {"rev-vdW-DF2_zero_point_change_to_the_top_eV": 0.05, "rev-vdW-DF2_prefactor_over_the_top_at_300_°C_per_s": "8.8e+11", "log10_rate_constant_per_s": {"rev-vdW-DF2": [-6.4, -3.2, -1.0], "r²SCAN+rVV10": [-9.7, -6.0, -3.4], "optB88-vdW": [-8.8, -5.2, -2.7], "RPBE": [-8.8, -5.2, -2.7], "range": [3.3, 2.8, 2.4], "range_without_RPBE": [3.3, 2.8, 2.4]}}, "from_the_gas": {"about": "Of an ideal gas that is trapped at every collision, and then either leaves or takes this step, on 15 sites a nm².", "collisions_per_site_and_s_at_10_Pa": [19000.0, 17000.0, 16000.0], "log10_chance_per_collision": {"rev-vdW-DF2": [0.0, 0.0, -0.1], "r²SCAN+rVV10": [0.0, 0.0, 0.0], "optB88-vdW": [0.0, 0.0, -0.1], "RPBE": [-3.0, -3.0, -3.0], "range": [3.0, 3.0, 3.0], "range_without_RPBE": [0.0, 0.0, 0.1]}}}, "in_rev-vdW-DF2": {"apart": {"H2O*": "O to 1 Hf", "H*": "H to 1 Hf", "OH*": "O to 1 Hf"}, "along_the_path": {"before": {"eV_against_the_top_on_the_structures_mesh": -0.37, "parting_O1–H2_Å": 0.98, "bonded": "O to 1 Hf"}, "top": {"eV_against_the_top_on_the_structures_mesh": 0.0, "parting_O1–H2_Å": 1.26, "bonded": "O to 1 Hf; H to 1 Hf and 1 N"}, "after": {"eV_against_the_top_on_the_structures_mesh": -0.33, "parting_O1–H2_Å": 2.06, "bonded": "O to 1 Hf; H to 1 N"}}, "at_the_top": {"bonds_to_the_slab_Å": {"O1–Hf(s)": [2.23], "H2–N(s)": [1.31], "H2–Hf(s)": [2.23]}, "own_bonds_Å": {"O1–H2": 1.26, "O1–H3": 0.97}, "bader_charge_e": -0.18, "bader_charges_e": {"O1": -1.22, "H2": 0.5, "H3": 0.53}, "work_function_eV": {"clean": 2.87, "with_it": 2.91}, "d_band_centre_of_the_bonded_atoms_when_clean_eV": 1.44, "largest_move_of_a_slab_atom_Å": 0.13, "wavenumbers_cm-1": "1159i 123 274 440 511 576 1192 1469 3665", "structure_Å": "O1 0.00 0.00 2.01; H2 -0.52 -0.84 1.23; H3 -0.66 0.42 2.59; Hf(s) 0.32 0.79 -0.05; N(s) -0.76 -1.36 0.05"}}, "notes": ["No barrier was sought between the gas and its adsorbed state."], "run_times": ["a search for a fragment's poses with the learned potential PET-MAD (83 atoms): 117 s on 16 vCPUs (AMD EPYC).", "a search for a step's saddles with the learned potential PET-MAD (83 atoms): 459 s on 16 vCPUs (AMD EPYC).", "rev-vdW-DF2 search for a saddle and its ends in our DFT code, with the learned potential PET-MAD choosing the steps (83 atoms): 409 s on 16 vCPUs (AMD EPYC).", "rev-vdW-DF2 relaxation of a slab in our DFT code (80 atoms): 41 s on 16 vCPUs (AMD EPYC).", "rev-vdW-DF2 single point on a slab in our DFT code, with a search for lower electronic states, 3 runs (80 to 83 atoms): 29 to 670 s each on 16 vCPUs (AMD EPYC, Intel Xeon).", "r²SCAN+rVV10 single point on a slab in our DFT code, with a search for lower electronic states, 2 runs (80 to 83 atoms): 396 to 399 s each on 16 vCPUs (Intel Xeon).", "optB88-vdW single point on a slab in our DFT code, with a search for lower electronic states, 2 runs (80 to 83 atoms): 164 to 171 s each on 16 vCPUs (Intel Xeon).", "RPBE single point on a slab in our DFT code, with a search for lower electronic states, 2 runs (80 to 83 atoms): 51 to 94 s each on 16 vCPUs (AMD EPYC, Intel Xeon).", "searches for saddles and their ends with a learned potential, and not DFT (83 atoms): 15 s on one shared H100.", "rev-vdW-DF2 force constants of an adsorbate by finite differences in our DFT code (83 atoms): 704 s on 16 vCPUs (Intel Xeon)."]}